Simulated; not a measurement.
{"formula": "Li2PdF6", "space_group": "P4_2/mnm", "property": "Seebeck coefficient against doping and temperature", "of": {"carriers": "electrons"}, "method": {"name": "Boltzmann equation at a constant relaxation time, on HSE06's bands with spin–orbit coupling, as our own script fitted them to its levels and r²SCAN's", "program": "The DFT code and BoltzTraP2 26.3.1", "known_error": "In our only tests with gaps over 1 eV in r²SCAN, on three oxides and TiCoSb, whose gaps reach 2.2 eV, it fell short of all 14 measured coefficients, typically by a third. Our checks add no k-points between the lines that a note describes, so a value can occasionally be off by several times what they show, above all where many bands cross near an edge, as in a supercell."}, "notes": ["Each mass is that of one parabolic band with as many electrons and the same conductivity or Seebeck coefficient.", "While one sign of carrier conducts, the coefficient depends on how the relaxation time changes with energy, and not on its length. The second set of values has scattering in proportion to the density of states, which in doped crystals missed measurements by more, nearly always falling short, and sometimes had the wrong sign.", "Doping only moves the Fermi level in the static crystal's bands, which is crude at 10²¹ per cm³. Phonon drag and polarons are left out, and whether the crystal can be so doped or so heated isn't calculated.", "The remaining notes are on the crystal's structure and ground state.", "In our tests on compounds of Rh, Ir, Pd, Pt or Au with oxygen or a halogen, the gap in r²SCAN was typically 30 to 50% narrower than HSE06's, which may itself be too wide."], "caution": "Some of these results are doubtful; see the notes after them.", "values": {"net_doping_per_cm3": [1e+18, 1e+19, 1e+20, 1e+21], "seebeck_coefficient_microvolt_per_K": {"300 K": [-800, -601, -402, -201], "600 K": [-833, -634, -435, -234], "900 K": [-856, -657, -459, -259]}, "seebeck_coefficient_with_scattering_by_density_of_states_microvolt_per_K": {"300 K": [-825, -627, -428, -229], "600 K": [-850, -651, -452, -250], "900 K": [-866, -667, -468, -268]}, "seebeck_coefficient_by_axis_microvolt_per_K": {"a": {"300 K": [-800, -601, -403, -201], "600 K": [-832, -634, -435, -234], "900 K": [-856, -657, -459, -259]}, "c": {"300 K": [null, null, null, null], "600 K": [null, null, null, null], "900 K": [null, null, null, null]}}, "conductivity_over_relaxation_time_1e18_per_ohm_m_s": {"300 K": [0.011, 0.11, 1.1, 11], "600 K": [0.0095, 0.095, 0.95, 9.2], "900 K": [0.0072, 0.072, 0.72, 6.9]}, "conductivity_over_relaxation_time_by_axis_1e18_per_ohm_m_s": {"a": {"300 K": [0.017, 0.17, 1.7, 17], "600 K": [0.014, 0.14, 1.4, 14], "900 K": [0.011, 0.11, 1.1, 10]}, "c": {"300 K": [null, null, null, null], "600 K": [null, null, null, null], "900 K": [null, null, null, null]}}, "fermi_level_above_the_conduction_band_bottom_eV": {"300 K": [-0.19, -0.13, -0.07, 0.0], "600 K": [-0.42, -0.3, -0.18, -0.05], "900 K": [-0.66, -0.49, -0.31, -0.12]}, "conductivity_mass_in_electron_masses": {"300 K": [2.5, 2.5, 2.5, 2.5], "600 K": [3.0, 3.0, 3.0, 3.1], "900 K": [3.9, 3.9, 3.9, 4.1]}, "seebeck_mass_in_electron_masses": {"300 K": [11, 11, 11, 9.7], "600 K": [6.9, 6.9, 6.9, 6.4], "900 K": [5.5, 5.5, 5.5, 5.2]}, "highest_power_factor_over_relaxation_time_1e10_W_per_m_K2_s": {"300 K": 46, "600 K": 51, "900 K": 46}, "doping_at_that_power_factor_per_cm3": {"300 K": 1e+21, "600 K": 1e+21, "900 K": 1e+21}, "seebeck_coefficient_at_that_power_factor_microvolt_per_K": {"300 K": -201, "600 K": -234, "900 K": -259}, "gap_of_these_bands_eV": 4.28}, "structure": {"cell": {"a": 4.614, "c": 9.011}, "sites": [["Li", "4e", 0, 0, 0.3363], ["Pd", "2a", 0, 0, 0], ["F", "4f", 0.2939, 0.2939, 0], ["F", "8j", 0.3064, 0.3064, 0.3397]], "relaxed_in": "r²SCAN", "starting_structure": "a calculated one from the Materials Project"}, "ground_state": {"method": "r²SCAN", "program": "dft", "energy_above_hull_meV_per_atom": 0, "magnetic_order": "none"}, "notes_on_the_results": {"notes": ["The bands are r²SCAN's, corrected by a fit to HSE06's own levels at 36 k-points. Near the edges the fit misses a point that is left out of it by about 1 meV, on average.", "The bands have a gap of 4.28 eV, against a gap of 2.48 eV in r²SCAN with spin–orbit coupling.", "Within 0.3 eV of their bottom, the conduction bands have minima at M (one valley, shared by 2 bands), at Z (one valley, 0.04 eV higher), at Z (one valley, shared by 2 bands, 0.21 eV higher) and at A (one valley, 0.22 eV higher). Valleys with a barrier of under 15 meV between them count as one. Where two bands cross, the interpolation can make the crossing look like a valley.", "The sums count the calculated bands' states within 1.2 eV of the band edges, with BoltzTraP2's limit on the Fermi function's argument (fd._FD_XMAX) set to 60. For the second set, our script finds the mean squared velocity at each energy in bins of 0.005 meV, on up to eight randomly shifted k-meshes.", "BoltzTraP2 interpolated the bands from 305 k-points that symmetry leaves distinct, and misses further points near the edges by about 2 meV. The crystal's lattice planes lie up to 9.0 Å apart, so each k-point near a band edge was put on a line of 12 across the zone, at right angles to those planes. As a check, the sums were repeated with lines of half as many, and with a Fourier series that is smoother from one line to the next, each time with other random shifts. That changes the given tables of Seebeck coefficients and conductivities by 2% or less, with a coefficient's size taken as at least 86 μV/K and at most 500. Any that it changes by over 5%, or doesn't give, is null, as is an axis's coefficient wherever its conductivity is. So is any mass or power factor that rests on one, or itself changes by over 10%, or whose best doping isn't settled. The values along an axis are null wherever it conducts under 2% as well as the best, since the fit's errors of a few meV can exceed the bands' own dispersion along it.", "The values without an axis are for grains of all orientations side by side. It can conduct under 5% as well along c as it does at best, so the coefficient there is of little use.", "The highest power factor is sought among the dopings of 10¹⁷ to 10²¹ per cm³ that give the coefficient the carriers' own sign, and leave the Fermi level within 0.5 eV of the gap. At 300, 600 and 900 K it is still rising at one of those limits."]}, "run_times": {"this_property": ["r²SCAN+SOC single point with band energies, 5 runs (18 atoms, 75 k-points): from 9 s (bands at 6 k-points) to 21 s (bands at 60 k-points) on 16 vCPUs (AMD EPYC), summing to 79 s.", "Gaussian-process model of a hybrid's correction to the bands, 3 runs: 2 s each on 4 vCPUs (AMD EPYC), summing to 6 s.", "HSE06+SOC single point with band energies, 2 runs (18 atoms, 18 k-points, light settings): 82 s (bands at 12 k-points) and 1.8 min (bands at 18 k-points) on 16 vCPUs (AMD EPYC).", "r²SCAN+SOC single point with band energies, 2 runs (18 atoms, 75 k-points): 25 s (bands at 79 k-points) and 32 s (bands at 80 k-points) on 16 vCPUs (Intel Xeon).", "BoltzTraP2, band interpolation and Boltzmann transport, 3 runs (18 atoms, 12 bands): from 11 s to 22 s (both of those: 305 irreducible k-points) on 4 vCPUs (AMD EPYC), summing to 49 s.", "BoltzTraP2, band interpolation and search for valleys (18 atoms, 12 bands, 152 irreducible k-points): 4 s on 4 vCPUs (AMD EPYC).", "Together these used 91 vCPU-minutes."]}}